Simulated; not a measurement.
{"formula": "InAl3P4", "space_group": "P-43m", "property": "Pockels effect", "method": {"name": "r²SCAN perturbation theory for χ⁽²⁾, the Raman tensors, the Born charges and the vibrations at Γ, in a clamped cell at 0 K and at low optical frequency", "program": "The DFT code, with our own scripts for combining those by Veithen, Gonze and Ghosez's formula", "known_error": "In our tests on ten bulk crystals with gaps over 1.5 eV in r²SCAN, a main entry was typically 16% from the measured one and 0.6 to 1.3 times it, but three or four times off against films of AlN and GaN, and other entries were rougher."}, "notes": ["r is in Voigt's notation, with x, y and z along a, b and c. Symmetry gives the entries that aren't listed, and all change sign in the inverted crystal.", "Each largest value is over all polarisations of the light and directions of the field. The field's sense, which isn't given, is the one that makes r positive, and its parts' signs follow that.", "A field E changes the refractive index n by −n³rE/2.", "A direction in square brackets is a lattice vector's.", "The remaining notes are on the crystal's structure and ground state.", "The gap in r²SCAN is typically 20 to 30% too narrow, by our tests."], "values": {"largest_r_pm_per_V": 1.39, "largest_n3r_pm_per_V": 30.7, "largest_n3r_over_the_permittivity_along_the_field_pm_per_V": 3.0, "of_the_largest_r": {"light_polarised": "along [111]", "field": "along [111]", "electrons_part_pm_per_V": 1.84, "ions_part_pm_per_V": -0.45, "clamped_permittivity_along_the_field": 10.2, "vibrations_that_give_most": [{"frequency_cm-1": 310, "part_pm_per_V": -0.29, "kinetic_energy": "63% on P, 20% on In and 16% on Al"}, {"frequency_cm-1": 426, "part_pm_per_V": -0.25, "kinetic_energy": "53% on Al and 47% on P"}, {"frequency_cm-1": 102, "part_pm_per_V": 0.14, "kinetic_energy": "44% on In, 31% on P and 26% on Al"}]}, "r_pm_per_V": {"r41": -1.21}, "electrons_parts_pm_per_V": {"r41": -1.6}, "ions_parts_pm_per_V": {"r41": 0.39}, "refractive_index": 2.801}, "structure": {"cell": {"a": 5.58}, "sites": [["In", "1a", 0, 0, 0], ["Al", "3c", 0, 0.5, 0.5], ["P", "4e", 0.261, 0.261, 0.261]], "relaxed_in": "r²SCAN", "starting_structure": "an ordered model of a disordered alloy, made by putting other elements into a structure from the Materials Project or the Crystallography Open Database and relaxing it with the learned potential PET-OMat"}, "ground_state": {"method": "r²SCAN", "program": "dft", "energy_above_hull_meV_per_atom": 12, "magnetic_order": "none"}, "notes_on_the_results": {"notes": ["The electrons' response keeps r²SCAN's own gap, which is about 2.1 eV on its k-mesh, though a mesh can miss the band edges. The cell is clamped, as above its acoustic resonances, so the part that a piezoelectric strain adds is left out.", "The product n³r is largest for about the same light and field as r.", "The ratio of n³r to the clamped permittivity along the field is largest for about the same light and field as r."]}, "run_times": {"this_property": ["r²SCAN DFPT Raman tensors and χ⁽²⁾ with their ground state (8 atoms, 4×4×4 k-mesh, 7×7×7 k-mesh for the density and further k-points of its own for the field's response): 33 s on 16 vCPUs (AMD EPYC).", "r²SCAN DFPT Γ-point phonons, permittivity and Born charges with their ground state (8 atoms, 5×5×5 k-mesh, 5×5×5 k-mesh for the density and further k-points of its own for the field's response): 13 s on 16 vCPUs (AMD EPYC).", "Together these used 12 vCPU-minutes."]}}